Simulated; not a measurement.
{"what": "Modifying a surface, as before an etch: added HCl, on β-Si₃N₄(0001) with 6.0 OH and 6.0 NH per nm²", "coverage": "1 HCl molecule in the cell, which is 0.7 per nm², or 1/3 for each (1×1) cell of the unreconstructed face", "series": "The coverage changes, through 1, 2, 4, 6 and 8 in the cell.", "method": "Plane-wave PAW DFT in our DFT code, with a smooth cutoff centred on 570 eV, a Γ-centred 2×2 mesh, a dipole correction, and Gaussian smearing of 0.02 eV, extrapolated to zero. Slabs and gases were relaxed in r²SCAN+rVV10. RPBE, rev-vdW-DF2 and HSE06 are single points on the r²SCAN+rVV10 structures and lattice, and of those only rev-vdW-DF2 has dispersion. The cell keeps the untreated lattice, so a modified layer can be strained. Energies have no zero-point, thermal or spin–orbit terms, and none is a barrier. Each slab's energy had a search for lower electronic states, spin-polarised ones included (a lighter one in HSE06). Each gas is the lowest of a few shapes, in each functional's own lowest spin, which needn't be the measured ground state.", "starting_surface": "H₃₆N₆₀O₉Si₄₅, over 149.9 Å². The slab was cut from the bulk crystal, with five atomic planes. Its lowest layers are held at the bulk's places, and their cut bonds are capped with H. Its top was annealed with the learned potential PET-MAD-S 1.6, and r²SCAN+rVV10 then chose among several forms. The crystal's own narrow channels run straight through the slab, to its held back. Its lowest empty level lies at its back.", "search": "Basin hopping with short anneals, on the learned potentials PET-MAD-XS and PET-MAD-S (1.6), which have no spin, tried 3,869 structures, with the added atoms on the surface, in its bonds and beneath it. The lowest structures with other added elements were also tried here, first on a learned potential. The surface's own atoms could move, but none was added or lost. A structure didn't count if a molecule had come off (but for a hydride that hydrogen bonds hold), if two like added atoms had bonded, if one lay among the held atoms, or if it stood over 6 Å above the starting top. DFT calculated 16 of them and relaxed 16, with PET-MAD-S choosing the optimiser's steps. The lowest in this cell needn't be the real surface's form, nor one that it can reach.", "known_errors": "This surface's values haven't been checked against measurements. On elemental metals, r²SCAN+rVV10 overbound 14 measured adatoms by a mean 12% of their bonds (0.41 eV), and RPBE erred by 5%. Against nine measured enthalpies of reactions among main-group gases, the bare electronic energies were off by a mean 2% (0.16 eV) in r²SCAN+rVV10, 8% in RPBE, 5% in rev-vdW-DF2 and 2% in HSE06. Against four of tungsten's fluorides, which also lack spin–orbit coupling, r²SCAN+rVV10 overbound by a mean 7% (0.9 eV). Removal energies haven't been checked against measurements, and aren't etch rates. They can jump by several eV between coverages, with how well the hole heals. Of about 1,600 whose remaining atoms another calculation also reached, a fifth were over 10% lower with the rest in its lowest known form. RPBE's removal energies can be far below the others'. In one test each on Si, TiN and HfO₂, relaxing the slabs in RPBE at its own volume raised them by 1, 5 and 19% (up to 0.65 eV), which closed under a fifth of that difference. A second search, twice as hard and from another seed, ended over 0.05 eV a cell above or below the first in 3 of 78 plain overlayers, and in 33 of 76 rebuilt layers. Those 33 differed by a median 3% of the mean reaction energy (0.04 eV), and four by over 10%. On the same structures and one k-point, VASP differed from our DFT code by a mean 0.7% in both 173 reaction energies (0.01 eV) and 100 removal energies (0.03 eV).", "lowest_structure_in_r²SCAN+rVV10": "The added atoms lie on the surface, and break none of its back bonds. Still whole: 0 of the 1 HCl.", "reaction_energies_eV (negative is downhill)": [{"reaction": "HCl(g) → HCl(surface, split or whole)", "mean_from_the_starting_surface": {"r²SCAN+rVV10": -0.56, "RPBE": 0.0, "rev-vdW-DF2": -0.47, "HSE06": -0.29}, "methods_on_its_sign": "too near zero to tell, but in r²SCAN+rVV10 the starting surface's own lower form could account for its being downhill"}], "taking_off_an_atom": {"about": "The energy to take one atom of the surface into the gas, alone or with ligands from within 5 Å. PET-MAD-S ranked up to 12 unlike atoms that have enough within that reach, mostly with only their own and the nearest others, and DFT relaxed what the easiest of those left behind. That had no further search, so each value is an upper bound on its reaction's energy in this cell. A lone atom was taken from a modified site. Bonds and moves are net changes, since a like atom can drop into the hole. Only these products were tried.", "from_this_surface": [{"leaves_as": "NH₃(g)", "its_unpaired_electrons_in_r²SCAN+rVV10": 0, "energy_eV": {"r²SCAN+rVV10": 4.67, "RPBE": 3.28, "rev-vdW-DF2": 4.24, "HSE06": 4.3}, "methods_on_the_sign": "they agree", "bonds_cut": {"Si–N": 2, "O–H": 1, "N–H": 1}, "net_bonds_gained_by_the_rest": {"Si–N": 1}, "its_ligands": "It had 1 of its 3 ligands, and took 2 from other atoms.", "atoms_tried": 12, "largest_move_of_the_rest_Å": 1.59}]}, "the_modified_layer": {"about": "All in r²SCAN+rVV10, as means over each group. For the surface's own atoms, two numbers are the values before and after the modification. Bonds are judged by distance. A back bond joins two of the starting surface's atoms, other than H and terminal groups, and counts as broken once it's 25% longer or another atom has gone into it. ICOHP (more negative for a stronger covalent bond, and not a bond energy) and the bond order ICOBI come from our DFT code's own, still provisional projection, and compare only between bonds of the same elements. Bader's charges are left out where their basins are in doubt. Löwdin's depend on the projection, and show only trends.", "added_atoms": [{"atoms": "1 Cl, held by hydrogen bonds alone", "Bader_charge_e": -0.73, "Löwdin_charge_e": -0.54}, {"atoms": "1 H, bonded to 1 N", "height_over_those_Å": 0.58, "Bader_charge_e": 0.48, "Löwdin_charge_e": 0.35, "H–N": {"length_Å": 1.037, "ICOHP_eV": -8.65, "ICOBI": 0.77}}], "lowest_and_highest_added_atom_over_the_starting_top_Å": [-0.7, 1.5], "mean_distance_to_the_nearest_like_added_atom_Å": {"Cl": 13.16, "H": 13.16}, "the_surface's_atoms": [{"atoms": "1 N, bonded to 1 H of the added atoms", "rise_Å": 0.07, "Bader_charge_e": [-2.01, -1.78], "change_of_Löwdin_charge_e": 0.19, "back_bonds_an_atom": {"before": 2.0, "kept": 2.0}, "kept_back_bonds": {"to": "Si", "length_Å": [1.72, 1.831], "ICOHP_eV": [-8.42, -6.52], "ICOBI": [0.8, 0.627]}}], "broken_back_bonds_in_the_cell": 0, "held_by_hydrogen_bonds_alone": {"Cl⁻": 1}}, "levels_eV": {"about": "The edges are the highest filled and lowest empty levels on the mesh, from the vacuum over the top face. The whole slab's are often states of its untreated back, so the upper half's take only levels with a third or more of their weight above about the starting slab's middle, and can jump by 1 eV or more as a level crosses that share. They are a thin slab's, which may be surface states, and aren't the bulk's ionisation energy or electron affinity.", "edges": {"r²SCAN+rVV10": {"before": {"whole_slab": [-6.61, -1.92], "upper_half": [-6.83, -1.44]}, "after": {"whole_slab": [-7.02, -2.34], "upper_half": [-7.14, -1.75]}}, "HSE06": {"before": {"whole_slab": [-7.24, -2.17], "upper_half": [-7.47, -1.27]}, "after": {"whole_slab": [-7.67, -2.61], "upper_half": [-7.8, -1.57]}}}, "rise_of_the_vacuum_level_over_the_held_atoms'_potential": {"r²SCAN+rVV10": 0.43, "RPBE": 0.44, "rev-vdW-DF2": 0.4, "HSE06": 0.44}}, "other_structures": {"others_that_r²SCAN+rVV10_relaxed_to_within_0.01_to_0.2_eV_a_cell": 6, "some_with_other_sites_or_bonds (which needn't be the next lowest)": [{"r²SCAN+rVV10_energy_above_this_one_eV_a_cell": 0.18, "added_atoms": "1 Cl bonded to 1 H; 1 H bonded to 1 Cl. Broken bonds of the surface's own: 0."}, {"r²SCAN+rVV10_energy_above_this_one_eV_a_cell": 1.19, "added_atoms": "1 Cl held by hydrogen bonds alone; 1 H bonded to 1 N. Broken bonds of the surface's own: 1. New ones: 1."}]}, "structure": {"about": "Relaxed in r²SCAN+rVV10, in Cartesian Å, and without its 81 deepest atoms.", "cell": [[13.158, 0.0, 0.0], [-6.579, 11.395, 0.0], [0.0, 0.0, 28.0]], "added": ["Cl 6.56 3.77 11.82", "H 5.46 2.49 9.62"], "others": ["H 6.77 2.02 10.97", "H 5.06 4.63 10.88", "H 8.08 4.71 10.86", "O 10.91 1.05 10.35", "H 11.84 1.32 10.35", "O 6.78 8.92 10.34", "H 1.81 8.06 10.34", "O 2.06 8.99 10.33", "O 4.29 4.95 10.33", "O 0.19 5.09 10.32", "O -2.25 8.70 10.32", "H 6.06 9.57 10.31", "O 8.73 5.21 10.30", "H -1.32 8.97 10.30", "O 2.14 1.41 10.28", "H -0.55 5.72 10.28", "O 6.71 1.30 10.27", "H 1.94 0.46 10.25", "H 9.22 2.98 9.78", "H 6.00 6.52 9.78", "H 2.90 6.50 9.68", "H -0.49 3.07 9.66", "H -0.48 10.69 9.66", "H 4.15 9.42 9.65", "H -2.46 5.63 9.65", "H -3.64 10.23 9.63", "H 3.99 1.86 9.61", "N 2.20 11.38 9.11", "N -4.37 7.61 9.10", "N 2.18 3.78 9.09", "N 4.60 2.47 9.04", "Si 8.14 6.01 9.02", "Si 3.85 4.13 9.02", "Si 10.48 0.22 9.02", "Si 7.75 1.34 9.02", "Si 7.72 8.94 9.02", "Si -2.69 7.82 9.01", "Si 1.55 9.80 9.01", "Si 1.14 5.15 9.00", "Si 1.52 2.21 9.00", "N -2.00 6.25 8.98", "N -0.17 2.39 8.97", "N -4.41 10.33 8.97", "N -0.16 10.01 8.97", "N 4.58 10.04 8.97", "N 2.18 6.51 8.96", "N 6.45 6.17 8.94", "N 8.72 2.73 8.93", "N -2.20 11.39 7.68", "N 4.39 7.59 7.66", "N 10.97 3.80 7.66", "Si 5.44 6.21 7.57", "Si 9.24 3.61 7.57", "Si -1.16 9.99 7.57", "Si -1.17 2.40 7.57", "Si 5.08 9.18 7.57", "Si -3.92 11.19 7.56", "Si -1.51 5.38 7.56", "Si 2.67 7.40 7.56", "N 6.79 1.41 7.55", "N 11.00 0.99 7.55", "N 4.40 4.80 7.55", "N 1.94 8.96 7.55", "N -2.16 8.59 7.55", "N 6.80 9.02 7.54", "N 1.97 1.38 7.54", "N 0.21 5.22 7.54", "N 8.57 5.20 7.54", "Si 5.09 1.55 7.52"]}, "run_times": ["r²SCAN+rVV10 relaxation of the starting surface in our DFT code, with other functionals' single points (150 atoms): 835 s on 16 vCPUs (AMD EPYC).", "r²SCAN+rVV10 relaxations of a gas in our DFT code, with other functionals' single points, 2 runs (2 to 4 atoms): 56 to 291 s each on 8 vCPUs (AMD EPYC).", "relaxations with the treatment undone, on the learned potential PET-MAD-S (1.6): 61 s on 16 vCPUs (AMD EPYC 9755).", "HSE06 single points in our DFT code, from r²SCAN+rVV10's states, 2 runs (148 to 150 atoms): 35 to 62 s each on one H100.", "basin hopping on the learned potentials PET-MAD-XS and PET-MAD-S (1.6), 2 runs (152 atoms): 1,915 to 2,698 s each on 16 vCPUs (AMD EPYC, Intel Xeon).", "r²SCAN+rVV10 relaxations of a coverage's candidates in our DFT code, with other functionals' single points (152 atoms): 5,404 s on 16 vCPUs (Intel Xeon).", "relaxations with a learned potential, and not DFT (152 atoms): 2 s on one shared H100.", "r²SCAN+rVV10 relaxations of the surfaces that products leave behind, in our DFT code, with other functionals' single points (148 atoms): 1,729 s on 16 vCPUs (AMD EPYC)."]}